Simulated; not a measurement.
{"formula": "In3AsS3", "space_group": "Cm", "property": "refractive index and optical absorption", "method": {"name": "r²SCAN+rVV10 by independent particles, moved to HSE06's gap, without excitons, local fields, phonons or spin–orbit coupling", "program": "dft", "known_error": "In our tests on 54 crystals with direct gaps over 1.2 eV, it missed the refractive index measured below the gap by 3% on average, while Abbe numbers were about a quarter too high, and absorption near the edge was often only half the measured."}, "notes": ["The onsets share the error of HSE06's gap. In our tests on 150 semiconductors to which it gave 1 to 4 eV, HSE06 missed the measured gap by 0.3 eV on average, and was up to about 1 eV too narrow in ionic ones."], "caution": "Some of these results are doubtful; see the notes after them.", "structure": {"cell": {"a": 13.635, "b": 4.058, "c": 7.06, "beta": 101.59}, "sites": [["In", "2a", 0, 0, 0], ["In", "2a", 0.2192, 0, 0.7627], ["In", "2a", 0.4801, 0, 0.4857], ["As", "2a", 0.4142, 0, 0.8036], ["S", "2a", 0.1797, 0, 0.0798], ["S", "2a", 0.6669, 0, 0.5459], ["S", "2a", 0.917, 0, 0.2902]], "relaxed_in": "r²SCAN+rVV10", "starting_structure": "a calculated one, made by putting other elements into a structure from the Materials Project or the Crystallography Open Database and relaxing it with the learned potential PET-OMat"}, "values": {"refractive_index_at_long_wavelengths": 2.56, "electronic_permittivity": 6.57, "refractive_index_at_589_nm": 2.83, "refractive_index_at_589_nm_by_polarisation": {"along b": 2.69, "at 13° from a": 2.86, "at 25° from c": 2.93}, "birefringence_at_long_wavelengths": 0.006, "birefringence_at_589_nm": 0.234, "abbe_number": null, "onset_of_direct_absorption_at_1_per_μm_eV": 1.47, "onset_above_band_gap_eV": 0.22, "onset_of_direct_absorption_at_10_per_μm_eV": 2.98, "direct_absorption_at_589_nm_per_μm": 2.8, "efficiency_of_an_ideal_solar_cell_0.5_μm_thick_by_direct_absorption_percent": 25.0}, "ground_state": {"method": "r²SCAN+rVV10", "program": "dft", "energy_above_hull_meV_per_atom": 73, "magnetic_order": "none"}, "notes_on_the_results": {"notes": ["Every transition is moved up by 0.50 eV, which makes the least direct gap 1.31 eV, as in HSE06. The band gap in HSE06 is 1.25 eV, and without phonons nothing is absorbed between the two.", "The transition across r²SCAN+rVV10's least direct gap, at Γ, is allowed: its Kane energy 2|p|²/m is 1.58 eV, as a mean over polarisations.", "Some polarisation reaches 1 per μm at 1.33 eV, and at 2.19 eV all of them do, a spread of 0.85 eV. The first polarisation lies along b and the last at 13° from a, 90° apart.", "Up to 8 eV, the mean ε₂, smoothed, has a peak of 10 at 6.2 eV.", "Light of 589 nm lies above the direct gap, so the index there is the real part of a complex one, which we haven't tested and which can change fast with the wavelength. The mean index rises by 0.1328 from 656 to 486 nm, for an Abbe number of 13.8, which doesn't count, since the crystal absorbs at or near those wavelengths.", "Sunlight (AM1.5G) offers 37.8 mA/cm² above the band gap of 1.25 eV, of which a film 500 nm thick on a mirror, with no reflection at its front, absorbs 28.8 by direct transitions. With only the radiative loss of a perfect absorber with that gap, a film's efficiency would be 25.0%.", "The remaining notes are on the crystal's structure and ground state.", "At its size, the gap in r²SCAN+rVV10 is typically 20 to 40% too narrow, by our tests, and can be under half the real one."]}, "run_times": {"this_property": ["HSE06 single point with band energies (7 atoms, 80 k-points, bands at 2 k-points): 25 s on 16 vCPUs (AMD EPYC).", "r²SCAN+rVV10 single point with independent-particle optics, 2 runs (7 atoms, 200 k-points): 36 s (1 k-point for the optics, 12 empty bands) and 5.9 min (35 empty bands) on 4 vCPUs (AMD EPYC).", "Together these used 33 vCPU-minutes."]}}